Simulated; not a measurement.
{"formula": "V6RuGe", "space_group": "Pm-3", "property": "relaxed structure and formation energy", "method": {"name": "r²SCAN", "program": "dft", "known_error": "On alloys and other crystals with few anions or none in our tests, it missed measured formation enthalpies by 0.05 eV per atom and volumes by 1.5% on average. Its competing phases and elements may have used any of our builds. Put on one zero, their energies agreed within 0.13 meV per atom in nine of ten, but about one magnetic run in fifty ended in another state."}, "notes": ["A learned potential took the relaxation's first steps, and DFT finished it. No distortion of lower symmetry was looked for, except any that an order of spins or orbitals brings, so the crystal may be unstable against one.", "The hull is built from a list of measured and predicted phases of these elements, in the same method. Most of those were relaxed by a learned potential and then loosely by DFT, which in a few left the potential's cell as it was.", "In our tests the cohesive energies of 22 transition metals missed by 0.4 eV per atom on average, and a compound carries its elements' errors in proportion.", "The states at the Fermi level are averaged over about 0.1 eV.", "The formation energy is relative to bcc V, hcp Ru and diamond Ge.", "Our list of phases has no other structure of this formula, so none was compared."], "values": {"formation_energy_eV_per_atom": -0.332, "energy_above_hull_meV_per_atom": 31, "cohesive_energy_eV_per_atom": 5.11, "band_gap_eV": 0.0, "states_at_fermi_level_per_eV_per_atom": 0.79, "unenhanced_sommerfeld_coefficient_mJ_per_K2_per_mol_of_atoms": 1.85, "density_g_per_cm3": 7.48, "volume_Å3_per_atom": 13.3, "magnetic_order": "none", "dimensions_of_bonding": 3, "is_polar": false, "nearest_neighbours_Å": {"V–V": 2.34, "V–Ru": 2.64, "V–Ge": 2.65}, "neighbours": {"V": "10 V (1 at 2.34, 1 at 2.40 and 8 at 2.90 Å), 2 Ru at 2.64 Å and 2 Ge at 2.65 Å", "Ru": "12 V at 2.64 Å [icosahedron]", "Ge": "12 V at 2.65 Å [icosahedron]"}, "lowest_mixture_of_other_formulas": [{"formula": "V3Ge", "space_group": "Pm-3n", "share_of_atoms": 0.5, "formation_energy_eV_per_atom": -0.384, "structure_is_from": "the Materials Project"}, {"formula": "V3Ru", "space_group": "Immm", "share_of_atoms": 0.5, "formation_energy_eV_per_atom": -0.341, "structure_is_by_analogy": true}], "energy_above_that_mixture_meV_per_atom": 31}, "structure": {"cell": {"a": 4.738}, "sites": [["V", "6f", 0.2471, 0, 0.5], ["Ru", "1a", 0, 0, 0], ["Ge", "1b", 0.5, 0.5, 0.5]], "relaxed_in": "r²SCAN", "before_relaxation": {"source": "a calculated one, made by putting other elements into a structure from the Materials Project or the Crystallography Open Database and relaxing it with the learned potential PET-OMat", "space_group": "Pm-3", "cell": {"a": 4.766}, "sites": [["V", "6f", 0.2466, 0, 0.5], ["Ru", "1a", 0, 0, 0], ["Ge", "1b", 0.5, 0.5, 0.5]]}}, "notes_on_the_results": {"notes": ["No lower state came from starting with parallel or opposed spins."]}, "run_times": {"relaxation_and_ground_state": ["r²SCAN single point, 8 runs (8 atoms): from 6 s (432 k-points, light settings) to 26 s (432 k-points, spin-polarised, light settings) on 4 vCPUs (AMD EPYC), summing to 99 s.", "r²SCAN single point, 3 runs (16 atoms, spin-polarised, light settings): from 12 s (6×6×6 k-mesh) to 19 s (216 k-points) on 16 vCPUs (AMD EPYC), summing to 46 s.", "r²SCAN relaxation (8 atoms, 432 k-points, 5 steps): 11 s on 4 vCPUs (AMD EPYC).", "r²SCAN single point with band energies (8 atoms, 432 k-points, bands at 121 k-points): 12 s on 4 vCPUs (AMD EPYC).", "Together these used 20 vCPU-minutes."]}}